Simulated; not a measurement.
{"formula": "AgGaSe2", "space_group": "I-42d", "property": "the elastic constants, and the bulk, shear and Young's moduli", "method": {"name": "small strains, starting from the crystal as relaxed in BEEF-vdW", "program": "VASP 6.6.1", "run_in": "BEEF-vdW", "as_run": ["VASP strained the relaxed crystal, in BEEF-vdW."], "in_general": "The cell is strained slightly along each independent direction, its atoms are relaxed, and the elastic constants are read from the stresses, in the ground state's own method and magnetic order. The moduli are Hill's means for a dense polycrystal at 0 K. They say how a perfect crystal gives at first, and nothing of when it yields or breaks. Our DFT code, VASP or ABINIT gives the forces and stresses, and our own scripts fit the constants to them. Outside our DFT code they also relax the atoms, and they correct VASP's stress for its cutoff."}, "notes": ["VASP strained the relaxed crystal, in BEEF-vdW."], "structure": {"cell": {"a": 6.144, "c": 11.247}, "sites": [["Ag", "4a", 0, 0, 0], ["Ga", "4b", 0, 0, 0.5], ["Se", "8d", 0.2825, 0.25, 0.125]], "relaxed_in": "BEEF-vdW", "starting_structure": "a measured one from the Crystallography Open Database"}, "values": {"bulk_modulus_in_GPa": 45, "shear_modulus_in_GPa": 15, "Young's_modulus_in_GPa": 41}, "notes_on_the_results": {"notes": ["Elastic constants in GPa (atoms relaxed under strains of about 1%, x along a and y in the plane of a and b): C₁₁ = 61.0, C₁₂ = 37.8, C₁₃ = 38.3, C₃₃ = 53.5, C₄₄ = 19.1, C₆₆ = 22.2.", "A polycrystal, by Hill's mean: bulk modulus 44.8 GPa, shear modulus 15.2 GPa, Young's modulus 41.0 GPa, Poisson's ratio 0.35."]}, "run_times": {"this_calculation": ["The learned potential PET-OMat, finite-difference Hessian to precondition DFT's relaxation, 5 runs (8 atoms): 8 to 10 s each on 4 vCPUs (AMD EPYC), summing to 45 s.", "VASP, BEEF-vdW relaxation in a fixed cell for the elastic constants, 5 runs (8 atoms, 11×11×11 k-mesh): from 7.3 min (2 steps) to 35 min (4 steps) on 16 vCPUs, summing to 1.8 h.", "VASP, BEEF-vdW single point for the elastic constants (8 atoms, 11×11×11 k-mesh): 5.8 min on 16 vCPUs (Intel Xeon).", "Together these used 30 vCPU-hours."]}}